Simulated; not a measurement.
{"formula": "La5Zr2S12", "space_group": "C2/m", "property": "orbital make-up of the electronic states", "method": {"name": "r²SCAN+rVV10, with Löwdin's projections of the states", "program": "our DFT code", "known_error": "In our tests on 61 crystals, our DFT code and VASP agreed within 0.05 eV on a centre and 1 point on a share nine times in ten, but another choice of orbitals often changes a share by 10 to 60% of itself, and typically moves a centre by 0.1 eV, or by 0.3 for an early metal's d and 0.7 for a metal's p."}, "notes": ["Our DFT code projects the states on free atoms' orbitals, made orthogonal by Löwdin's method, and our own script averages over energy, so counts and shares are approximate.", "A shell's centre is the mean energy of the middle 80% of its filled states, over all its element's atoms, and its marks are the means around their 10% and 90% points. Its count includes its share of the bonds, so a formally empty shell has one too.", "Energies are from the Fermi level, and states are counted down to −12 eV, or −17 for La 5d, Zr 4d and S 3p. A shell may have gaps between its marks, so its centre is a mean and needn't be a level. Weight in a distant band can pull a mark far out, and the centre too.", "Densities of states are of both spins, and are converged to about 5%, except beside narrow peaks and in dips. Those at the Fermi level are averaged over about 0.1 eV, so beside a steep edge they take in its tail.", "The rest of the states lies in shells that aren't named, such as most elements' outer s, or in no orbital, as between the atoms. Most metals' empty p shells aren't projected on, so their neighbours' counts and shares take in part of that weight.", "The d shell of La is wide enough to take in part of the neighbours' states, so its weight in the filled states and at the Fermi level can be too high.", "The f shell of La is empty in the free atom, so its count is mixed in from other states, and its weight in the filled states and at the Fermi level depends much on the projection."], "values": {"filled_shells": {"La 5d": {"electrons_per_atom": 1.7, "centre_eV": null, "lower_mark_eV": null, "upper_mark_eV": -0.7}, "La 4f": {"electrons_per_atom": 0.2, "centre_eV": -0.98, "lower_mark_eV": -4.3, "upper_mark_eV": -0.2}, "Zr 4d": {"electrons_per_atom": 2.6, "centre_eV": null, "lower_mark_eV": null, "upper_mark_eV": -1.1}, "S 3p": {"electrons_per_atom": 4.7, "centre_eV": -1.56, "lower_mark_eV": -3.0, "upper_mark_eV": -0.3}}, "states_at_the_fermi_level_per_eV_per_atom": null, "mean_states_per_eV_per_atom_in_ranges_from_the_fermi_level": {"−1.5 to 0 eV": 1.17, "−0.3 to 0 eV": 1.02, "0 to 0.3 eV": 0.18, "0 to 1.5 eV": 0.035}, "shares_at_the_fermi_level_percent": {"S 3p": 90, "La 5d": 4, "La 4f": 3, "Zr 4d": 1, "the rest": 2}, "states_at_the_fermi_level_per_eV_per_atom_of_its_element": null}, "structure": {"cell": {"a": 15.874, "b": 7.285, "c": 9.084, "beta": 107.28}, "sites": [["La", "2a", 0, 0, 0], ["La", "4i", 0.2989, 0, 0.144], ["La", "4i", 0.3125, 0, 0.6658], ["Zr", "4h", 0, 0.2509, 0.5], ["S", "4i", 0.0027, 0, 0.3117], ["S", "4i", 0.4967, 0, 0.2961], ["S", "8j", 0.1496, 0.2508, 0.069], ["S", "8j", 0.167, 0.2573, 0.5854]], "relaxed_in": "r²SCAN+rVV10", "starting_structure": "a calculated one from the Alexandria database"}, "ground_state": {"method": "r²SCAN+rVV10", "program": "our DFT code", "energy_above_hull_meV_per_atom": 128, "magnetic_order": "none"}, "notes_on_the_results": {"notes": ["Part of La 5d lies far down, among the s bands, which pull its lower mark down to −11.1 eV, and can pull its centre too, which comes out at −2.91 eV, so neither is given as a value.", "Part of Zr 4d lies far down, among the s bands, which pull its lower mark down to −9.8 eV, and can pull its centre too, which comes out at −3.06 eV, so neither is given as a value.", "No value is given for the states at the Fermi level, since the states vary too steeply with energy there for an average to describe them.", "Within 1.5 eV of the Fermi level the density of states, per eV and atom and averaged over about 0.1 eV, is highest (1.37) at −0.75 eV. Within 1.5 eV of the Fermi level it is lowest (0.000) at +0.95 eV."]}, "run_times": {"this_property": ["Our DFT code, r²SCAN+rVV10 single point with density of states (19 atoms, 144 k-points, 800-point k-mesh for the density of states): 85 s on 16 vCPUs (AMD EPYC)."]}}